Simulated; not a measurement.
{"formula": "CaP", "space_group": "P-62m", "property": "point defect", "of": {"defect": "As on P's site", "site": ["P", "4h", "1/3", "2/3", 0.2007]}, "method": {"name": "r²SCAN supercell at one k-point, searched from several starting structures in PBEsol, corrected for its size, and set against HSE06's band edges", "program": "VASP 6.6.1, with our DFT code for the band edges and the permittivity, and pydefect 0.10.1 for the correction"}, "values": {"host_band_gap_eV": 1.0, "stable_charges": [0, -1], "transition_levels": [{"charges": "0/-1", "above_valence_band_eV": 0.97, "below_conduction_band_eV": 0.03}], "formation_energy_with_fermi_level_at_valence_band_top_eV": {"+1": 0.56, "0": 0.21, "-1": 1.19, "-2": 2.22}, "formation_energy_with_fermi_level_in_mid_gap_eV": 0.21, "growth_for_these_energies": {"favours_the_defect": "most", "chemical_potentials_from_elements_at_0_K_eV": {"As": -0.42, "P": -0.41}, "in_equilibrium_with": ["solid CaAs from the Materials Project"]}, "unpaired_electrons": {"0": 0, "-1": 1}}, "structure": {"cell": {"a": 7.638, "c": 5.724}, "sites": [["Ca", "3f", 0.3083, 0, 0], ["Ca", "3g", 0.6428, 0, 0.5], ["P", "2e", 0, 0, 0.3042], ["P", "4h", "1/3", "2/3", 0.2007]], "relaxed_in": "r²SCAN", "starting_structure": "a calculated one from the Materials Project"}, "ground_state": {"method": "r²SCAN", "program": "our DFT code", "energy_above_hull_meV_per_atom": 0, "magnetic_order": "none"}, "notes_on_the_results": {"notes": ["Charges from +2 to −2 were calculated, in a supercell of 48 atoms whose images lie 9.5 Å apart. There, at one mean-value k-point, away from Γ, VASP relaxed 16 defect structures with PBEsol, and then, with r²SCAN, the best at each charge that the defect held. A relaxation stops, often at its first step in the second functional, once it is predicted to gain under 4 meV more in the first or 8 meV in the second, and that gain is counted. One that runs out of steps may have up to 50 meV left. The size correction (after Kumagai and Oba) uses a static permittivity of 10.0 to 15.3 by axis. Of two sites it is on the one that is lowest at a charge of 0, by 0.05 eV in PBEsol. Its other charges were started only there, and on another site its levels may differ.", "Aligned by the mean electrostatic potential, HSE06's valence-band top lies 0.22 eV below r²SCAN's, and its conduction-band bottom 0.18 eV above r²SCAN's, whose gap is 0.61 eV with the supercell's settings. Unless it is said below, a deep level stays put while those edges move, so its depth changes by that edge's shift.", "No positive state was found to be stable in the gap (though the crossing (+1/0) lies only 0.35 eV inside the valence band).", "At a charge of 0, it has 1 P at 2.36 Å, where P had 1 P at 2.30 Å. At a charge of −1, with one unpaired electron and 77% of the atoms' spin on one As and three P, it has 1 P at 2.56 Å and 6 Ca at 2.91 to 2.94 Å, where P had 1 P at 2.30 Å and 6 Ca at 2.89 to 3.00 Å.", "At a charge of +1 and −2, where it isn't stable, the last carriers may be the band's own, which only so small a cell holds near the defect. The level (0/−1) lies inside r²SCAN's own conduction band, and would leave the gap if it moved with that edge to HSE06's. The level (0/−1) lies so near the conduction-band bottom that the charge −1 may not be stable. By this method, the last electron at a charge of −1 is bound hardly more deeply, if at all, than one that traps itself in the perfect crystal, which gains at least 0.18 eV with its self-interaction avoided. So it may belong or pass to the host, and that charge may not be stable. An electron that might trap itself beside it wasn't sought. Only the nearest neighbours are listed, so longer bonds may be left out.", "The remaining notes are on the crystal's structure and ground state.", "At its size, the gap in r²SCAN is typically 20 to 40% too narrow, by our tests, and can be under half the real one."], "on_the_method": {"known_error": "This sort of defect wasn't checked systematically, but donors' levels deeper than 0.1 eV were 0.4 eV from measured ones on average, and anion vacancies' 0.6 eV; formation energies were 0.5 eV off for Schottky and Frenkel pairs, nearly all in halides, and a like calculation of neutral oxygen vacancies was 0.8 eV off."}}, "run_times": {"this_property": ["Our DFT code, r²SCAN single point (12 atoms, 36 k-points): 12 s on 4 vCPUs (Intel Xeon).", "Our DFT code, HSE06 single point with band energies (12 atoms, 80 k-points, bands at 2 k-points): 78 s on 16 vCPUs (Intel Xeon).", "Our DFT code, r²SCAN single point with band energies (12 atoms, 80 k-points, bands at 4 k-points): 11 s on 4 vCPUs (Intel Xeon).", "Our DFT code, r²SCAN DFPT Γ-point phonons, permittivity and Born charges with their ground state (12 atoms, 96 k-points, 288-point k-mesh for the density and further k-points of its own for the field's response): 81 s on 16 vCPUs (AMD EPYC).", "pydefect, finite-size charge corrections, 18 runs: 2 to 6 s each on 4 vCPUs (AMD EPYC), summing to 64 s.", "Its runs, timed or not, include those on the perfect crystal, and any on an element, but not those behind its hull of competing phases."]}}